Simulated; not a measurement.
{"formula": "Bi2CoTiO6", "space_group": "R3", "property": "a calculation that gave no result", "of": {"calculation": "a slab", "settings": {"faces": 3, "most_electrons": 3000, "hybrid_electrons": 1650, "states": true, "thickness": 12, "hybrid": true}, "face": "(0 1 -1 2)"}, "method": {"name": "a slab, for the crystal as relaxed in r²SCAN+U (U = 2.3 eV on Co and 1.4 eV on Ti)", "program": "dft"}, "notes": ["The remaining notes are on the crystal's structure and ground state.", "In our tests on oxides, the gap in r²SCAN with a U missed measured ones by 0.5 eV on average, and was about as often too wide as too narrow.", "With spin–orbit coupling a gap in r²SCAN+U is usually too narrow, so it needn't be nearer the real one than the gap without.", "r²SCAN+U can choose the wrong magnetic order, or give one to a crystal that really has none."], "caution": "Some of these results are doubtful; see the notes after them.", "structure": {"cell": {"a": 5.615, "c": 13.967}, "sites": [["Bi", "3a", 0, 0, 0], ["Bi", "3a", 0, 0, 0.4952], ["Co", "3a", 0, 0, 0.7211], ["Ti", "3a", 0, 0, 0.2188], ["O", "9b", 0.1006, 0.7342, 0.7835], ["O", "9b", 0.1029, 0.337, 0.2808]], "relaxed_in": "r²SCAN+U (U = 2.3 eV on Co and 1.4 eV on Ti)", "starting_structure": "a calculated one from the Alexandria database"}, "ground_state": {"method": "r²SCAN+U", "program": "dft", "energy_above_hull_meV_per_atom": 22, "magnetic_order": "antiferromagnetic"}, "notes_on_the_results": {"notes": ["Those differ slightly, which adds to the error of any difference between the runs, and can by itself fail a check.", "The slab of (0 1 -1 2) gave no values. A run needed more time or memory than it was given."]}, "run_times": {"this_calculation": ["The learned potential PET-OMat, first guess at the structure, which DFT may not use (20 atoms): 14 s on 4 vCPUs (Intel Xeon).", "The learned potential PET-OMat, screening and relaxations of candidate slabs, 5 runs: from 65 s (at most 96 atoms, 1 face) to 5.7 min (at most 200 atoms, 6 faces) on 16 vCPUs, summing to 12 min.", "r²SCAN+U single point, with its SCF unconverged, 3 runs (100 atoms, spin-polarised, cell with vacuum): from 58 min (8 k-points) to 2.8 h (12 k-points) on 16 vCPUs (Intel Xeon), summing to 5.8 h.", "r²SCAN+U single point (100 atoms, 8 k-points, spin-polarised, cell with vacuum): 2.2 h on 32 vCPUs (Intel Xeon).", "r²SCAN+U single point, 2 runs (20 atoms, spin-polarised): 78 s (48 k-points) and 87 s (56 k-points) on 4 vCPUs (Intel Xeon).", "r²SCAN+U single point, 12 runs (spin-polarised): from 32 s (20 atoms, 72 k-points) to 17 min (120 atoms, 8 k-points, cell with vacuum) on 16 vCPUs (Intel Xeon), summing to 93 min.", "r²SCAN+U single point, 2 runs (120 atoms, 40 k-points, spin-polarised, cell with vacuum): 32 min each on 32 vCPUs (Intel Xeon).", "r²SCAN+U single point, out of memory, 2 runs (100 atoms, spin-polarised, cell with vacuum): 8 s (12 k-points) and 24 s (50 k-points) on 32 vCPUs (Intel Xeon).", "r²SCAN+U relaxation in a fixed cell, 3 runs (spin-polarised): from 49 s (20 atoms, 72 k-points, 6 steps) to 12 min (120 atoms, 6 k-points, cell with vacuum, 8 steps) on 16 vCPUs (Intel Xeon), summing to 17 min.", "r²SCAN+U single point with band energies (120 atoms, 8 k-points, bands at 22 k-points, spin-polarised, cell with vacuum): 12 min on 16 vCPUs (Intel Xeon).", "r²SCAN+U single point with band energies (20 atoms, 32 k-points, bands at 1 k-point, spin-polarised): 34 s on 4 vCPUs (Intel Xeon).", "HSE06 single point with band energies (20 atoms, 32 k-points, bands at 2 k-points, spin-polarised): 2.2 min on 16 vCPUs (AMD EPYC).", "HSE06 single point (80 atoms, 3 k-points, spin-polarised, cell with vacuum): 2.4 h on 32 vCPUs (Intel Xeon).", "Together these used 311 vCPU-hours."]}}